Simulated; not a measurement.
{"formula": "Ru2HfSi", "space_group": "Fm-3m", "property": "vacancy", "of": {"defect": "Hf vacancy", "charge": 0}, "method": {"name": "r²SCAN supercell, relaxed in a fixed cell", "program": "dft", "known_error": "In 25 pure metals the vacancy's energy was 0.3 eV from the measured one on average and up to 1.1 eV off, and five vacancies other than O's in compounds with a gap were 0.2 to 1.1 eV too low; no alloy or metallic compound was checked, and of magnetic compounds only two oxides, whose O vacancies were 0.3 and 0.9 eV too high."}, "notes": ["Only the neutral defect was calculated, though in a crystal with a gap a charged one may cost less.", "The values leave out spin–orbit coupling.", "The remaining notes are on the crystal's structure and ground state.", "In an intermetallic compound, boride, carbide or silicide of a transition metal, the gap in r²SCAN can be too wide as well as too narrow."], "values": {"formation_energy_with_its_atom_put_in_its_element_eV": null, "element_as": null, "change_of_net_moment_muB": null}, "structure": {"cell": {"a": 6.146}, "sites": [["Ru", "8c", 0.25, 0.25, 0.25], ["Hf", "4a", 0, 0, 0], ["Si", "4b", 0.5, 0.5, 0.5]], "relaxed_in": "r²SCAN", "starting_structure": "a calculated one from the Open Quantum Materials Database"}, "ground_state": {"method": "r²SCAN", "program": "dft", "energy_above_hull_meV_per_atom": 0, "magnetic_order": "none"}, "notes_on_the_results": {"notes": ["Its energy isn't settled. The electrons or holes that it frees crowd the bands of so small a supercell, which can make its energy far too high. In a supercell of 64 atoms that repeats every 10.6 Å, the calculation gave 3.11 eV for the vacancy, against hcp Hf (space group P6_3/mmc). That is after 1.60 eV was taken off, by an estimate, for electrons or holes that crowd the bands. A lone vacancy's energy in this crystal may be very different, so nothing here counts as a value. A learned potential (PET-OMat) gave DFT its first guess."]}, "run_times": {"this_property": ["The learned potential PET-OMat, relaxations of a supercell with a vacancy (63 atoms, 1 defect position): 42 s on 16 vCPUs (AMD EPYC).", "r²SCAN relaxation in a fixed cell, 3 runs (3×3×3 k-mesh): from 16 s (63 atoms, 4 steps) to 20 s (64 atoms, 3 steps) on 16 vCPUs, summing to 55 s.", "r²SCAN single point, 6 runs (63 atoms, spin-polarised): from 15 s (3×3×3 k-mesh) to 75 s (4×4×4 k-mesh) on 16 vCPUs, summing to 4.3 min.", "r²SCAN single point, 2 runs (4 atoms): 3 s (432 k-points) and 4 s (1,024 k-points) on 4 vCPUs (Intel Xeon).", "Together these used 95 vCPU-minutes.", "Its runs, timed or not, include those on the perfect crystal, but not any shared ones behind its element's energy."]}}